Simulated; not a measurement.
{"formula": "La2Co3", "space_group": "Immm", "property": "magnetic ground state among collinear orders", "method": {"name": "r²SCAN", "program": "dft", "known_error": "On metals of V to Ni other than oxides and halides in our tests, it told rightly whether a magnet has a net moment or is an antiferromagnet in 82 of 96, made strong magnets' net moments 14% too large on average, and gave moments to 13 of 22 that have no magnetic order. Its competing phases and elements may have used any of our builds. Put on one zero, their energies agreed within 0.13 meV per atom in nine of ten, but about one magnetic run in fifty ended in another state."}, "notes": ["The moments are spins alone, and a site's is that within a sphere whose radius is about 0.4 of its atom's shortest bond.", "A label such as Co1 counts that element's sites, in the structure's order.", "r²SCAN puts the magnetic metals Cr, Fe and Co too low in energy beside many of their compounds, so one that has been made can seem unstable, most of all where that element is among its competing phases.", "Plain r²SCAN's moments in the antiferromagnetic metals that we tested were about right where the measured ones are large, but 1 to 2 μB too high where those are about 2 μB or less. Plain r²SCAN also gives moments, small or large, to many metals that have no magnetic order."], "caution": "Some of these results are doubtful; see the notes after them.", "structure": {"cell": {"a": 4.333, "b": 4.781, "c": 9.59}, "sites": [["La", "4i", 0, 0, 0.3152], ["Co", "2b", 0, 0.5, 0.5], ["Co", "4g", 0, 0.2514, 0]], "relaxed_in": "r²SCAN", "starting_structure": "a calculated one from the Alexandria database"}, "values": {"magnetic_order": "antiferromagnetic", "kind_of_order_is_decided_in_this_method": true, "net_moment_μB_per_formula_unit": 0.0, "site_moments_μB": {"La": [0.15, -0.15], "Co1": [1.73, -1.73], "Co2": [1.69, -1.69]}, "list_of_orders": [{"order": "the ground state's order (spins opposed in none of the Co2–Co2 pairs at 2.34 Å, none at 2.41 Å, none of the Co1–Co2 pairs at 2.48 Å and all at 4.99 Å)", "energy_meV_per_magnetic_atom": -50}, {"order": "parallel spins", "energy_meV_per_magnetic_atom": 0}, {"order": "spins opposed in none of the Co2–Co2 pairs at 2.34 Å, none at 2.41 Å, half of the Co1–Co2 pairs at 2.48 Å and half at 4.99 Å", "energy_meV_per_magnetic_atom": 98}, {"order": "spins opposed in all of the Co2–Co2 pairs at 2.34 Å, none at 2.41 Å, none of the Co1–Co2 pairs at 2.48 Å and half at 4.99 Å", "energy_meV_per_magnetic_atom": 113}]}, "ground_state": {"method": "r²SCAN", "program": "dft", "energy_above_hull_meV_per_atom": 38}, "notes_on_the_results": {"notes": ["By their coarse meshes of k-points, the list's energies can be several meV off.", "Spins are parallel out to 4.78 Å, and opposed in all of the Co1–Co2 pairs at 4.94 Å and in none of the Co2–Co2 pairs at 4.95 Å. The spins form alternating (001) layers, 4.8 Å apart.", "This is the lowest state found from 17 collinear starts. The list's distances and energies, per Co, are from rougher runs with fewer k-points, on the structure relaxed from parallel spins. With the two compared states relaxed and with the full k-points, this state lies 52 meV per Co below parallel spins. The list leaves out further states, from +130 up."]}}